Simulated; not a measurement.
{"formula": "LaBr3", "space_group": "Cmcm", "property": "band gap", "method": {"name": "HSE06, without phonons or spin–orbit coupling, but for the values that name the coupling", "program": "dft", "known_error": "In our tests on 150 semiconductors to which it gave 1 to 4 eV, HSE06 missed the measured gap by 0.3 eV on average, and was up to about 1 eV too narrow in ionic ones."}, "notes": ["The change that spin–orbit coupling makes to the gap is from HSE06 made self-consistent with it.", "In our tests on 16 gaps under 4 eV, HSE06 with the coupling was 0.2 eV narrower than measured on average, and it can be 1 eV narrower in an ionic crystal.", "Coordinates of k are in the reciprocal axes of the conventional cell."], "structure": {"cell": {"a": 4.258, "b": 12.436, "c": 9.263}, "sites": [["La", "4c", 0, 0.2453, 0.25], ["Br", "4c", 0, 0.5781, 0.25], ["Br", "8f", 0, 0.143, 0.5636]], "relaxed_in": "r²SCAN+rVV10", "starting_structure": "a calculated one from the Alexandria database"}, "values": {"band_gap_eV": 3.83, "gap_type": "indirect", "valence_top_at": "Γ", "conduction_bottom_at": "zone-boundary point k = (0, 1, 0)", "least_direct_gap_eV": 4.06, "least_direct_gap_at": "zone-boundary point k = (0, 1, 0)", "band_gap_with_spin_orbit_eV": 3.7, "least_direct_gap_with_spin_orbit_eV": 4.0}, "measured": ["Measured on LaBr3 (P63/m): band gap 5.9 eV.", "Measured on LaBr3 (P63/m): band gap 5.3 eV."], "ground_state": {"method": "r²SCAN+rVV10", "program": "dft", "energy_above_hull_meV_per_atom": 15, "band_gap_eV": 3.18, "magnetic_order": "none"}, "notes_on_the_results": {"notes": ["The remaining notes are on the crystal's structure and ground state.", "The crystal lies 15 meV per atom above another structure of this formula, a measured one (COD 1540318) in space group P6_3/m."]}, "run_times": {"this_property": ["HSE06 single point with band energies (8 atoms, 24 k-points, bands at 3 k-points): 14 s on 16 vCPUs (Intel Xeon).", "r²SCAN+SOC single point with band energies (8 atoms, 45 k-points, with a search for the band edges over many further k-points): 12 s on 16 vCPUs (Intel Xeon).", "HSE06+SOC single point (8 atoms, 24 k-points): 62 s on 16 vCPUs (Intel Xeon).", "r²SCAN single point, 2 runs (8 atoms): 4 s (48 k-points) and 7 s (162 k-points) on 4 vCPUs (Intel Xeon).", "r²SCAN single point with band energies, 2 runs (8 atoms, 48 k-points): 5 s (bands at 8 k-points) and 10 s (bands at 63 k-points) on 4 vCPUs (Intel Xeon).", "Together these used 25 vCPU-minutes."]}}